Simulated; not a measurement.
{"material": "amorphous SiO₂/largely crystalline HfO₂ with an oxide layer of 75% Nd and 25% In", "family": "dipole layers between amorphous silica and largely crystalline hafnia", "design": {"dopant": "In", "codopant": "Nd", "share": 75}, "added_cations_1e14_per_cm2": {"In": 1.81, "Nd": 5.44}, "method": "Learned potentials made this structure. NEP89 quenched the two films, and PET-MAD relaxed them, and then, with every mass set to 25 u, melted the middle of the stack at 5000 K, held it at 3200 K for 4.5 ps, cooled it to 1400 K in 9 ps and then to 100 K, and relaxed it. r²SCAN in our DFT code at 500 eV (PAW, Γ point, dipole correction) then relaxed it for up to 12 steps, towards 0.12 eV/Å. Atoms tagged 0 stayed where the potentials put them, and those tagged 2 moved as one body. The undoped stacks' and crystalline oxides' values were calculated beforehand in our DFT code, with the same PAW files. A threshold shift is the vacuum step of a blank, which is the same stack with a layer of HfO₂, less this stack's. The learned potential is poor for open 4f shells, so it melted La in place of Nd, and only the DFT relaxation tells the two apart. There Nd is trivalent, with its 4f electrons held in the core, so their levels are left out of the gap.", "check_against_measurements": "This method missed its check: for six elements, differences between mean shifts were 0.32 V off, where 0.25 was allowed and predicting no change gives 0.44. That supports a large change's direction, and not its size. The other quantities are unchecked. No measured shift was compared for In. No measured shift was compared for Nd.", "limits": "There is no silicon channel, gate metal or fixed charge, and the layer was put at the interface by hand. The potentials have no explicit long-range electrostatics. PET-MAD's energies favour large dipoles more than r²SCAN's do, so it probably exaggerates differences between layers. The slab's free faces can set its gap. The melt's height is fixed by an assumed volume for each oxide, which the added thickness mostly repeats.", "note": "This is one small glass. Its step scatters from glass to glass by 0.6 to 1.2 V, depending on the layer, so only the mean of many is a prediction. A state's shares are as our DFT code divides it among the atoms, and another division would give other shares.", "caution": "Some of these results are doubtful; see the notes after them.", "zero_of_the_shifts": "The blank only adds HfO₂ to HfO₂, which should shift nothing, yet its vacuum step lies 0.26 ± 0.05 V from that of the stack with no layer, for an unknown cause. So the zero of these shifts is unsure by about that much, and those from the blank were mostly more negative than the measured ones.", "threshold_shift_of_all_cells_V": {"mean": -0.506, "standard_error": 0.07, "cells": 128, "mean_from_the_stack_with_no_layer": -0.242}, "r2SCAN": {"vacuum_step_hafnia_less_silica_eV": 0.263, "slab_gap_eV": 2.329, "highest_filled_state_shares": {"Si": 0.0, "O": 0.95, "Hf": 0.04, "Nd": 0.0, "In": 0.0}, "lowest_empty_state_shares": {"Si": 0.06, "O": 0.48, "Hf": 0.0, "Nd": 0.02, "In": 0.43}, "threshold_shift_V": -1.504, "largest_force_left_eV_per_angstrom": 0.113, "dopants": {"In": {"effective_coordination_number": 4.7, "oxygen_bond_angstrom": 2.131, "share_of_its_oxygens_on_Si": 0.7, "share_of_its_oxygens_on_Hf": 0.5}, "Nd": {"effective_coordination_number": 5.3, "oxygen_bond_angstrom": 2.403, "share_of_its_oxygens_on_Si": 0.47, "share_of_its_oxygens_on_Hf": 0.75}}, "Si_O_Si_bridges": 38, "oxygens_on_one_Si": 20, "O_O_bonds": 0}, "structure_from_the_learned_potentials": {"cell_angstrom": [10.5, 10.5, 29.0], "elements": "Si Si O O O O Si Si O Si Si Si O O Si O O O O O Si Si Si O Si Si O O Si Si O Si O O O O O Si Si O O O O O O O O O O O Si O Si O O O Si O O O Si O O O O O O O O Si Si O O O O O Hf Hf Hf O O O Hf O O O O O Hf O Hf O Hf O O O O Hf O O Hf O Hf Hf Hf O O Hf Hf O Hf O O O O O Hf O O O O O Hf Hf Hf O Hf O Hf O O O O O O Hf O O O O O Hf O Hf Nd Nd O O Nd O O O Nd O In O O In Nd O O O O Nd", "tags": "11101110100010000010101010011111000100001110011001001010010111100110010111211111121212222121212112221222111211222212111221212112221111222222112111111111111111111111", "positions_angstrom": [[9.255, 2.483, 13.394], [8.241, 0.975, 9.088], [2.089, 5.734, 9.429], [2.651, 1.291, 7.066], [5.924, 0.074, 14.115], [2.81, 10.389, 10.971], [5.346, 7.104, 10.358], [8.625, 1.405, 5.957], [5.69, 4.421, 13.465], [2.862, 2.906, 6.997], [1.826, 6.92, 8.35], [10.411, 3.842, 5.907], [9.172, 6.539, 19.499], [6.499, 3.457, 7.23], [7.624, 4.631, 7.274], [4.256, 3.054, 6.075], [7.015, 5.874, 6.45], [8.949, 10.359, 5.534], [6.813, 7.838, 9.966], [7.37, 8.236, 5.409], [9.504, 0.102, 11.749], [3.783, 0.12, 7.104], [3.372, 4.734, 9.606], [3.461, 9.398, 6.073], [6.353, 3.291, 12.469], [7.291, 8.768, 8.615], [8.755, 1.414, 7.6], [0.949, 5.791, 12.292], [10.003, 5.143, 12.186], [8.103, 3.995, 10.137], [9.974, 3.961, 13.377], [0.331, 7.767, 16.359], [2.096, 7.242, 5.204], [6.136, 8.044, 7.725], [7.091, 1.838, 5.471], [1.775, 2.074, 16.101], [9.135, 4.276, 6.82], [0.604, 6.722, 5.691], [6.324, 7.329, 6.261], [3.176, 3.6, 8.455], [8.11, 10.312, 12.561], [9.647, 1.896, 14.832], [7.908, 2.409, 9.793], [7.843, 4.937, 8.838], [9.776, 2.42, 5.325], [9.236, 0.187, 10.119], [1.759, 8.347, 9.231], [1.421, 3.504, 6.49], [3.222, 7.095, 7.526], [9.549, 4.385, 10.788], [3.409, 7.758, 6.048], [8.639, 8.682, 7.656], [7.317, 9.818, 13.884], [4.869, 7.239, 5.54], [3.337, 9.97, 15.688], [10.0, 7.893, 5.426], [8.78, 8.806, 6.007], [4.117, 8.178, 10.398], [7.026, 10.352, 8.863], [6.985, 4.291, 11.3], [2.82, 2.405, 14.884], [8.266, 0.327, 18.19], [7.121, 8.182, 13.769], [5.224, 0.85, 6.879], [3.758, 9.966, 8.565], [4.305, 2.167, 15.506], [4.722, 5.716, 9.625], [0.204, 5.249, 5.07], [0.657, 6.54, 7.308], [3.043, 9.241, 9.798], [5.748, 2.313, 6.358], [9.882, 1.648, 12.172], [9.07, 9.205, 20.039], [6.162, 2.56, 20.27], [7.922, 2.483, 23.924], [8.094, 9.842, 15.364], [8.699, 1.496, 16.608], [5.21, 4.437, 19.746], [7.558, 7.726, 19.765], [9.05, 3.384, 17.152], [5.547, 8.676, 16.068], [2.672, 5.988, 23.918], [0.19, 7.849, 19.734], [10.364, 2.486, 23.867], [8.772, 6.104, 12.606], [7.924, 5.982, 23.919], [2.665, 9.487, 23.922], [10.317, 7.739, 21.91], [9.068, 7.735, 23.497], [6.357, 9.451, 20.264], [6.482, 9.483, 22.397], [1.217, 4.315, 17.88], [9.069, 0.732, 23.499], [1.438, 6.312, 19.931], [7.595, 4.23, 22.108], [2.79, 0.62, 18.423], [7.652, 2.697, 13.26], [3.816, 0.734, 23.497], [5.068, 0.733, 21.912], [7.597, 0.731, 22.111], [5.265, 0.353, 16.025], [5.068, 7.732, 21.91], [3.816, 7.736, 23.494], [3.818, 4.235, 23.499], [10.025, 0.572, 19.736], [5.427, 0.347, 18.125], [6.902, 6.065, 15.22], [1.232, 5.988, 22.391], [3.787, 7.775, 16.032], [6.715, 5.912, 20.34], [6.482, 5.982, 22.396], [7.596, 7.734, 22.109], [5.068, 4.234, 21.914], [10.319, 0.734, 21.911], [1.239, 9.554, 20.263], [10.365, 5.987, 23.864], [2.696, 5.83, 18.296], [0.785, 9.029, 15.403], [1.017, 2.241, 20.163], [2.346, 7.738, 22.103], [2.347, 0.738, 22.106], [3.216, 7.572, 14.081], [6.481, 2.48, 22.397], [7.513, 7.863, 15.997], [1.229, 9.488, 22.392], [4.061, 5.855, 16.598], [6.822, 0.794, 19.477], [10.36, 9.488, 23.866], [1.232, 2.486, 22.394], [2.671, 2.487, 23.923], [6.795, 1.825, 16.242], [0.164, 9.615, 12.187], [8.658, 1.953, 20.025], [2.52, 3.96, 14.497], [5.107, 9.483, 23.865], [9.069, 4.232, 23.494], [5.113, 2.483, 23.871], [5.114, 5.987, 23.87], [7.917, 9.484, 23.93], [2.347, 4.236, 22.108], [3.069, 8.053, 17.923], [1.963, 2.48, 18.466], [10.318, 4.232, 21.909], [6.932, 6.248, 13.206], [3.129, 5.576, 12.946], [3.803, 9.413, 19.601], [0.284, 8.527, 17.807], [9.436, 7.069, 15.947], [0.275, 4.386, 15.839], [4.174, 6.115, 19.538], [2.623, 1.488, 13.5], [5.448, 6.67, 11.918], [2.044, 9.537, 13.41], [3.591, 3.71, 18.691], [1.609, 10.37, 16.865], [0.18, 1.112, 17.846], [1.453, 6.578, 16.386], [3.466, 1.827, 11.599], [8.661, 4.204, 19.501], [6.527, 4.308, 18.258], [7.178, 7.716, 17.897], [3.254, 3.888, 11.009], [5.424, 2.142, 11.891], [5.775, 4.093, 16.162]]}, "structure_after_r2SCAN": {"cell_angstrom": [10.5, 10.5, 29.0], "elements": "Si Si O O O O Si Si O Si Si Si O O Si O O O O O Si Si Si O Si Si O O Si Si O Si O O O O O Si Si O O O O O O O O O O O Si O Si O O O Si O O O Si O O O O O O O O Si Si O O O O O Hf Hf Hf O O O Hf O O O O O Hf O Hf O Hf O O O O Hf O O Hf O Hf Hf Hf O O Hf Hf O Hf O O O O O Hf O O O O O Hf Hf Hf O Hf O Hf O O O O O O Hf O O O O O Hf O Hf Nd Nd O O Nd O O O Nd O In O O In Nd O O O O Nd", "tags": "11101110100010000010101010011111000100001110011001001010010111100110010111211111121212222121212112221222111211222212111221212112221111222222112111111111111111111111", "positions_angstrom": [[9.259, 2.37, 13.226], [8.259, 0.95, 9.076], [2.099, 5.729, 9.409], [2.651, 1.291, 7.066], [5.952, -0.071, 13.836], [2.823, 10.331, 10.934], [5.338, 7.057, 10.291], [8.625, 1.405, 5.957], [5.62, 4.225, 13.307], [2.862, 2.906, 6.997], [1.826, 6.92, 8.35], [10.411, 3.842, 5.907], [9.184, 6.259, 19.156], [6.499, 3.457, 7.23], [7.624, 4.631, 7.274], [4.256, 3.054, 6.075], [7.015, 5.874, 6.45], [8.949, 10.359, 5.534], [6.818, 7.816, 9.947], [7.37, 8.236, 5.409], [9.596, -0.008, 11.602], [3.783, 0.12, 7.104], [3.394, 4.747, 9.583], [3.461, 9.398, 6.073], [6.356, 3.155, 12.316], [7.291, 8.768, 8.615], [8.755, 1.414, 7.6], [1.049, 5.622, 12.229], [10.076, 5.067, 12.068], [8.169, 3.96, 10.095], [9.905, 3.882, 13.243], [0.361, 7.527, 16.009], [2.096, 7.242, 5.204], [6.136, 8.044, 7.725], [7.091, 1.838, 5.471], [1.787, 1.811, 15.911], [9.135, 4.276, 6.82], [0.604, 6.722, 5.691], [6.324, 7.329, 6.261], [3.176, 3.6, 8.455], [8.17, 10.17, 12.334], [9.668, 1.779, 14.649], [7.919, 2.38, 9.776], [7.843, 4.937, 8.838], [9.776, 2.42, 5.325], [9.321, 0.124, 9.974], [1.74, 8.345, 9.199], [1.421, 3.504, 6.49], [3.222, 7.095, 7.526], [9.652, 4.296, 10.659], [3.409, 7.758, 6.048], [8.639, 8.682, 7.656], [7.343, 9.654, 13.624], [4.869, 7.239, 5.54], [3.363, 9.814, 15.427], [10.0, 7.893, 5.426], [8.78, 8.806, 6.007], [4.116, 8.126, 10.325], [7.026, 10.352, 8.863], [7.071, 4.278, 11.282], [2.799, 2.234, 14.716], [8.207, 0.037, 17.863], [7.144, 8.019, 13.483], [5.224, 0.85, 6.879], [3.758, 9.966, 8.565], [4.32, 2.044, 15.267], [4.748, 5.7, 9.485], [0.204, 5.249, 5.07], [0.657, 6.54, 7.308], [3.043, 9.202, 9.769], [5.748, 2.313, 6.358], [9.926, 1.552, 12.016], [9.074, 8.93, 19.692], [6.169, 2.303, 19.923], [7.914, 2.201, 23.573], [8.123, 9.67, 15.093], [8.714, 1.32, 16.397], [5.188, 4.163, 19.409], [7.568, 7.446, 19.438], [9.065, 3.206, 16.951], [5.616, 8.538, 15.781], [2.664, 5.706, 23.567], [0.192, 7.578, 19.391], [10.355, 2.204, 23.516], [8.871, 6.092, 12.381], [7.916, 5.7, 23.568], [2.657, 9.205, 23.57], [10.309, 7.456, 21.559], [9.06, 7.453, 23.146], [6.326, 9.152, 19.914], [6.473, 9.201, 22.046], [1.254, 4.088, 17.584], [9.061, 0.45, 23.148], [1.475, 6.078, 19.553], [7.586, 3.947, 21.756], [2.768, 0.372, 18.163], [7.644, 2.528, 13.092], [3.807, 0.452, 23.146], [5.059, 0.451, 21.561], [7.588, 0.448, 21.76], [5.297, 0.212, 15.759], [5.06, 7.45, 21.559], [3.807, 7.454, 23.143], [3.81, 3.953, 23.148], [10.019, 0.316, 19.43], [5.377, 0.083, 17.845], [6.95, 5.862, 14.933], [1.224, 5.706, 22.04], [3.873, 7.639, 15.74], [6.724, 5.629, 19.995], [6.474, 5.7, 22.045], [7.587, 7.452, 21.758], [5.059, 3.951, 21.563], [10.311, 0.452, 21.56], [1.262, 9.27, 19.919], [10.356, 5.705, 23.513], [2.708, 5.595, 17.942], [0.835, 8.792, 15.079], [1.017, 1.97, 19.832], [2.337, 7.456, 21.752], [2.338, 0.455, 21.754], [3.263, 7.483, 13.81], [6.472, 2.198, 22.046], [7.557, 7.678, 15.706], [1.221, 9.205, 22.041], [4.101, 5.671, 16.171], [6.809, 0.514, 19.17], [10.351, 9.205, 23.515], [1.224, 2.204, 22.043], [2.662, 2.205, 23.572], [6.795, 1.671, 16.019], [0.25, 9.503, 12.004], [8.655, 1.696, 19.664], [2.412, 3.774, 14.378], [5.098, 9.201, 23.513], [9.06, 3.949, 23.143], [5.104, 2.201, 23.52], [5.106, 5.705, 23.519], [7.909, 9.201, 23.578], [2.338, 3.954, 21.756], [3.093, 7.837, 17.595], [1.971, 2.249, 18.142], [10.31, 3.95, 21.558], [6.997, 6.079, 12.948], [3.183, 5.39, 12.964], [3.804, 9.198, 19.29], [0.301, 8.277, 17.463], [9.459, 6.838, 15.604], [0.212, 4.232, 15.627], [4.183, 5.851, 19.177], [2.639, 1.343, 13.321], [5.4, 6.526, 11.814], [2.138, 9.433, 13.224], [3.625, 3.438, 18.309], [1.601, 10.093, 16.627], [0.13, 0.842, 17.531], [1.446, 6.312, 16.05], [3.49, 1.783, 11.476], [8.547, 3.968, 19.204], [6.52, 4.084, 17.941], [7.178, 7.424, 17.572], [3.318, 3.908, 10.985], [5.472, 2.061, 11.581], [5.772, 3.932, 15.872]]}, "notes_on_the_results": {"known_limit": "Where our DFT code holds a lanthanide's 4f shell in the core, it uses pslibrary's PAW files with an added f projector. That projector was set by agreement with VASP, so a repeat in VASP isn't wholly independent. "}, "run_times": ["melt and quench of 2 cells with the learned potential PET-MAD, 64 runs (164 atoms): 2,383 to 6,488 s each on 4 vCPUs (AMD EPYC, Intel Xeon).", "r²SCAN relaxation in our DFT code, 128 runs (164 atoms): 178 to 1,226 s each on 16 vCPUs (AMD EPYC, Intel Xeon).", "HSE06 single point in our DFT code, 4 runs (164 atoms): 500 to 1,017 s each on 16 vCPUs (AMD EPYC, Intel Xeon)."]}